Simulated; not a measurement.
{"formula": "ScCoRuAl", "space_group": "F-43m", "property": "altermagnetism and spin splitting", "method": {"name": "r²SCAN", "program": "dft", "known_error": "Its classing of a given order agreed with a second analysis for all 137 antiferromagnets in our tests, so it is as sure as the calculated order and structure."}, "notes": ["In the calculated order, spins are opposed in half of the Co–Co pairs at 4.31 Å and in all at 6.10 Å. The real crystal's pattern can be another.", "The remaining notes are on the crystal's structure and ground state.", "r²SCAN puts the magnetic metals Cr, Fe and Co too low in energy beside many of their compounds, so one that has been made can seem unstable, most of all where that element is among its competing phases.", "r²SCAN can give a metal moments that are too large, or that the real one lacks, and can choose the wrong order."], "values": {"is_altermagnet": false, "largest_spin_moment_within_a_sphere_μB": 0.94}, "structure": {"cell": {"a": 6.097}, "sites": [["Sc", "4a", 0, 0, 0], ["Co", "4c", 0.25, 0.25, 0.25], ["Ru", "4d", 0.75, 0.75, 0.75], ["Al", "4b", 0.5, 0.5, 0.5]], "relaxed_in": "r²SCAN", "starting_structure": "a calculated one from the Open Quantum Materials Database"}, "ground_state": {"method": "r²SCAN", "program": "dft", "energy_above_hull_meV_per_atom": 54, "magnetic_order": "antiferromagnetic"}, "notes_on_the_results": {"notes": ["It isn't an altermagnet, since a translation takes one spin's atoms to the other's, which makes the two spins' bands the same at every k-point. None of the orders that were searched is one."]}}